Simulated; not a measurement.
{"formula": "SrZr4(PO4)6", "space_group": "R-3", "property": "point defect", "of": {"defect": "Cl on O's site", "site": ["O", "18f", 0.0568, 0.2201, 0.4029]}, "method": {"name": "HSE06 supercell at one k-point, with the atoms held where r²SCAN left them after a search in PBEsol, and corrected for its size", "program": "VASP 6.6.1, with our DFT code for the band gap and the permittivities, and pydefect 0.10.1 for the correction"}, "notes": ["The remaining notes are on the crystal's structure and ground state.", "The gap in r²SCAN is typically 20 to 30% too narrow, by our tests."], "caution": "Some of these results are doubtful; see the notes after them.", "values": {"host_band_gap_eV": 6.41, "stable_charges": [1, -1], "transition_levels": [{"charges": "+1/-1", "above_valence_band_eV": 4.36, "below_conduction_band_eV": 2.06}]}, "structure": {"cell": {"a": 8.738, "c": 23.458}, "sites": [["Sr", "3a", 0, 0, 0], ["Zr", "6c", 0, 0, 0.1496], ["Zr", "6c", 0, 0, 0.3559], ["P", "18f", 0.0083, 0.2907, 0.7476], ["O", "18f", 0.0025, 0.1822, 0.0881], ["O", "18f", 0.0035, 0.8086, 0.1972], ["O", "18f", 0.0568, 0.2201, 0.4029], ["O", "18f", 0.0652, 0.2187, 0.6975]], "relaxed_in": "r²SCAN", "starting_structure": "a calculated one from the Materials Project"}, "ground_state": {"method": "r²SCAN", "program": "our DFT code", "energy_above_hull_meV_per_atom": 0, "magnetic_order": "none"}, "notes_on_the_results": {"notes": ["Charges from +1 to −1 were calculated, in a supercell of 105 atoms whose images lie 9.3 Å apart. There, at one mean-value k-point, away from Γ, VASP relaxed 13 defect structures with PBEsol, and then, with r²SCAN, the best at each charge that the defect held. A relaxation stops, often at its first step in the second functional, once it is predicted to gain under 4 meV more in the first or 8 meV in the second, and that gain is counted. One that runs out of steps may have up to 50 meV left. The size correction (after Kumagai and Oba) uses a static permittivity of 8.9 to 11.9 by axis. Of three sites it is on the one that is lowest at a charge of +1, by 0.02 and 0.28 eV in PBEsol. Its other charges were started only there, and on another site its levels may differ. Of the four sites that O has, only three were calculated.", "VASP then ran HSE06 on three of the defect's structures and on the perfect cell, with the atoms held. Those are the states that were stable in r²SCAN or might become so, and the hybrid hasn't tested any other charge. The valence-band top is the perfect cell's highest level, moved by r²SCAN's step from its k-point to the true top, and the gap of 6.4 eV is HSE06's by our DFT code.", "As the Fermi level rises through the gap, the defect's charge goes from +1 to −1. (+1/−1) lies 4.36 eV above the valence-band top and 2.06 eV below the conduction-band bottom. It takes more than one electron at once (negative U), and there the charge 0 lies 0.70 eV higher.", "Counting from the valence-band top, the study from r²SCAN's energies, in the same gap, has (+1/−1) at 4.24 eV.", "At a charge of +1, it has 1 P at 2.08 Å and 1 Zr at 2.72 Å, where O had 1 P at 1.52 Å and 1 Zr at 2.05 Å, and lies 0.8 Å off the site. At a charge of −1, it has 1 Zr at 2.48 Å and 2 O at 2.85 to 2.95 Å, where O had 1 P at 1.52 Å, 1 Zr at 2.05 Å and 2 O at 2.99 Å (of which 1 P is now 3.05 Å away), and lies 2.1 Å off the site.", "At a charge of −1 it has moved so far that it is really an interstitial beside a vacancy. Only the nearest neighbours are listed, so longer bonds may be left out.", "HSE06 often makes so wide a gap too narrow, by a few tenths of an eV or, in the widest, by over 2 eV, so levels may lie further from one edge or both than is given, and one just inside the true gap may be missed."], "on_the_method": {"known_error": "Twenty donors' levels were 0.13 eV from measured ones on average, but the eight deeper than 0.1 eV were 0.3 off and the worst 1.2."}}, "run_times": {"this_property": ["Our DFT code, r²SCAN single point (35 atoms, 25 k-points): 13 s on 4 vCPUs (AMD EPYC).", "Our DFT code, HSE06 single point with band energies (35 atoms, 16 k-points, bands at 1 k-point): 96 s on 16 vCPUs (AMD EPYC).", "Our DFT code, r²SCAN single point with band energies (35 atoms, 50 k-points, bands at 4 k-points): 13 s on 16 vCPUs (AMD EPYC).", "Our DFT code, r²SCAN DFPT Γ-point phonons, permittivity and Born charges with their ground state (35 atoms, 25 k-points, further k-points of its own for the field's response): 83 s on 16 vCPUs (AMD EPYC).", "pydefect, finite-size charge corrections, 14 runs: 2 to 4 s each on 4 vCPUs (AMD EPYC), summing to 46 s.", "Its runs, timed or not, include those on the perfect crystal, and the semilocal search for the defect's structures."]}}